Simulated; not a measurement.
{"formula": "CoMnS4", "space_group": "P2_1/c", "property": "relaxed structure and formation energy", "method": {"name": "r²SCAN", "program": "dft", "known_error": "On magnetic metals in our tests, it missed measured formation enthalpies by 0.08 eV per atom and volumes by 2% on average. Its competing phases and elements may have used any of our builds. Put on one zero, their energies agreed within 0.13 meV per atom in nine of ten, but about one magnetic run in fifty ended in another state."}, "notes": ["A learned potential took the relaxation's first steps, and DFT finished it. No distortion of lower symmetry was looked for, except any that an order of spins or orbitals brings, so the crystal may be unstable against one.", "The hull is built from a list of measured and predicted phases of these elements, in the same method. Most of those were relaxed by a learned potential and then loosely by DFT, which in a few left the potential's cell as it was.", "In our tests the cohesive energies of 22 transition metals missed by 0.4 eV per atom on average, and a compound carries its elements' errors in proportion.", "The states at the Fermi level are averaged over about 0.1 eV.", "A label such as S1 counts that element's sites, in the structure's order.", "Our list of phases has no other structure of this formula, so none was compared.", "Without a U, r²SCAN can turn an insulating sulfide or selenide with moments into a metal, as r²SCAN did GaV₄S₈ in our tests, though most such metals had no gap in HSE06 either.", "r²SCAN can give a metal moments that are too large, or that the real one lacks, and can choose the wrong order."], "structure": {"cell": {"a": 6.461, "b": 4.56, "c": 6.512, "beta": 116.78}, "sites": [["Co", "2a", 0, 0, 0], ["Mn", "2d", 0.5, 0, 0.5], ["S", "4e", 0.1936, 0.1962, 0.8124], ["S", "4e", 0.3139, 0.691, 0.1915]], "relaxed_in": "r²SCAN", "before_relaxation": {"source": "a calculated one from the Alexandria database", "space_group": "P2_1/c", "cell": {"a": 6.419, "b": 4.477, "c": 6.442, "beta": 116.11}, "sites": [["Co", "2a", 0, 0, 0], ["Mn", "2d", 0.5, 0, 0.5], ["S", "4e", 0.1898, 0.2081, 0.8136], ["S", "4e", 0.3147, 0.7052, 0.1879]]}}, "values": {"formation_energy_eV_per_atom": -0.509, "energy_above_hull_meV_per_atom": 112, "cohesive_energy_eV_per_atom": 3.8, "band_gap_eV": 0.0, "states_at_fermi_level_per_eV_per_atom": 0.19, "unenhanced_sommerfeld_coefficient_mJ_per_K2_per_mol_of_atoms": 0.44, "density_g_per_cm3": 4.69, "volume_Å3_per_atom": 14.27, "magnetic_order": "ferrimagnetic", "kind_of_order_is_decided_in_this_method": true, "net_moment_μB_per_formula_unit": 0.0, "dimensions_of_bonding": 3, "is_polar": false, "nearest_neighbours_Å": {"S–S": 2.21, "Mn–S": 2.26, "Co–S": 2.29}, "neighbours": {"Co": "6 S (2 at 2.29, 2 at 2.31 and 2 at 2.32 Å) [CoS₆ octahedron, angles 84 to 96°]", "Mn": "6 S (2 at 2.26, 2 at 2.27 and 2 at 2.30 Å) [MnS₆ octahedron, angles 85 to 95°]", "S1": "1 S at 2.21 Å, 1 Mn at 2.27 Å and 2 Co at 2.29 and 2.31 Å", "S2": "1 S at 2.21 Å, 2 Mn at 2.26 and 2.30 Å and 1 Co at 2.32 Å"}, "shortest_distances_of_other_pairs_Å": {"Co–Mn": 3.4, "Co–Co": 3.97, "Mn–Mn": 3.97}, "lowest_mixture_of_other_formulas": [{"formula": "CoS2", "space_group": "Pa-3", "share_of_atoms": 0.5, "formation_energy_eV_per_atom": -0.46, "structure_is_from": "the Materials Project"}, {"formula": "MnS2", "space_group": "P-3m1", "share_of_atoms": 0.5, "formation_energy_eV_per_atom": -0.782, "structure_is_by_analogy": true}], "energy_above_that_mixture_meV_per_atom": 112}, "notes_on_the_results": {"notes": ["Through its 6 S, Co shares edges with 2 Mn, and corners with 4 Co (Co–S–Co 120°) and 4 Mn. Through its 6 S, Mn shares edges with 2 Co, and corners with 4 Co and 4 Mn (Mn–S–Mn 121°).", "The formation energy is relative to ferromagnetic fcc Co (lower in r²SCAN than its usual form), antiferromagnetic δ-Mn (lower in r²SCAN than its usual form) and orthorhombic S₈.", "The relaxed crystal is itself among the listed phases, one from Alexandria.", "It has no gap, as the valence and conduction bands overlap, by at least 0.35 eV."]}, "run_times": {"relaxation_and_ground_state": ["The learned potential PET-OMat, first guess at the structure, which DFT may not use (12 atoms): 12 s on 4 vCPUs (AMD EPYC).", "r²SCAN single point, 6 runs (12 atoms): from 8 s (120 k-points, light settings) to 21 s (60 k-points, spin-polarised) on 4 vCPUs (AMD EPYC), summing to 91 s.", "r²SCAN single point, 16 runs (spin-polarised): from 11 s (12 atoms, 240 k-points, light settings) to 71 s (24 atoms, 144 k-points, light settings) on 16 vCPUs (AMD EPYC), summing to 5.6 min.", "r²SCAN relaxation, 4 runs (12 atoms): from 9 s (120 k-points, 6 steps) to 52 s (576 k-points, spin-polarised, 7 steps) on 16 vCPUs (AMD EPYC), summing to 1.8 min.", "r²SCAN relaxation, 2 runs (12 atoms, 252 k-points, spin-polarised, 3 steps): 2.0 to 2.3 min each on 16 vCPUs (AMD EPYC).", "r²SCAN single point with band energies, 5 runs (12 atoms, 576 k-points, spin-polarised): from 22 s (bands at 17 k-points) to 38 s (bands at 362 k-points) on 16 vCPUs (AMD EPYC), summing to 2.2 min.", "Together these used 3.8 vCPU-hours."]}}